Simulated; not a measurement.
{"formula": "Sn2PoSe6", "space_group": "C2/m", "property": "refractive index and optical absorption", "method": {"name": "r²SCAN+rVV10 by independent particles, moved to HSE06's gap, without excitons, local fields, phonons or spin–orbit coupling", "program": "dft", "known_error": "In our tests on 54 crystals with direct gaps over 1.2 eV, it missed the refractive index measured below the gap by 3% on average, while Abbe numbers were about a quarter too high, and absorption near the edge was often only half the measured."}, "notes": ["Local fields would lower the index and the absorption most for light polarised perpendicular to its layers. In our tests on four layered semiconductors, that index less the one within the layers was 0.2 to 0.6 too high, so a large birefringence may be half the real one, and a small one many times too small or of the wrong sign. If p, d or f levels of Po form a band edge, spin–orbit coupling mixes them, which can brighten a weak or forbidden transition, though not one that parity forbids, and can shrink the spread between polarisations.", "The onsets share the error of HSE06's gap. We have no test against measurement on compounds of Po or At, and in our tests on 56 of Tl, Pb or Bi, HSE06 without spin–orbit coupling missed the measured gap by 0.5 eV on average, and was usually too wide.", "Coordinates of k are in the reciprocal axes of the conventional cell.", "The remaining notes are on the crystal's structure and ground state.", "Nearly all the compounds of Po from which the hull is built are copies of like elements' compounds, so a missing competing phase is likelier than usual.", "With spin–orbit coupling a gap in r²SCAN+rVV10 is usually too narrow, so it needn't be nearer the real one than the gap without."], "caution": "Some of these results are doubtful; see the notes after them.", "values": {"refractive_index_at_long_wavelengths": 3.4, "electronic_permittivity": 11.5, "refractive_index_at_589_nm": 4.41, "refractive_index_at_589_nm_by_polarisation": {"at 25° from c": 3.95, "at 38° from a": 4.52, "along b": 4.75}, "birefringence_at_long_wavelengths": 0.323, "birefringence_at_589_nm": 0.805, "abbe_number": null, "onset_of_direct_absorption_at_1_per_μm_eV": 1.77, "onset_above_band_gap_eV": 0.7, "onset_of_direct_absorption_at_10_per_μm_eV": 2.1, "direct_absorption_at_589_nm_per_μm": 10, "efficiency_of_an_ideal_solar_cell_0.5_μm_thick_by_direct_absorption_percent": 14.9}, "structure": {"cell": {"a": 16.764, "b": 3.894, "c": 7.8, "beta": 102.48}, "sites": [["Sn", "4i", 0.3319, 0, 0.6622], ["Po", "2a", 0, 0, 0], ["Se", "4i", 0.1666, 0, 0.5822], ["Se", "4i", 0.175, 0, 0.096], ["Se", "4i", 0.4981, 0, 0.7307]], "relaxed_in": "r²SCAN+rVV10", "starting_structure": "a guess, made by putting other elements into another crystal's structure, with its cell estimated from like compounds, by learned potentials and a fit to DFT's volumes"}, "ground_state": {"method": "r²SCAN+rVV10", "program": "dft", "energy_above_hull_meV_per_atom": 4, "magnetic_order": "none"}, "notes_on_the_results": {"notes": ["Every transition is moved up by 0.43 eV, which makes the least direct gap 1.60 eV, as in HSE06. The band gap in HSE06 is 1.07 eV, and without phonons nothing is absorbed between the two.", "The transition across r²SCAN+rVV10's least direct gap, at a point near k = (1, 0.44, 0), is weak: its Kane energy 2|p|²/m is 0.11 eV, as a mean over polarisations. The first transition at that point whose mean Kane energy is 1 eV or more lies 0.73 eV higher.", "Some polarisation reaches 1 per μm at 1.73 eV, and at 1.82 eV all of them do, a spread of 0.09 eV. The first polarisation lies at 33° from a and the last along b, 90° apart.", "Up to 9 eV, the mean ε₂, smoothed by 0.1 eV, has peaks of 11 at 2.4 eV, 21 at 3.8 eV and 10 at 6.0 eV.", "Light of 589 nm lies above the direct gap, so the index there is the real part of a complex one, which we haven't tested and which can change fast with the wavelength. The mean index doesn't rise from 656 nm to 486, where it is 4.23 and 3.87, so it has no Abbe number.", "Sunlight (AM1.5G) offers 45.0 mA/cm² above the band gap of 1.07 eV, of which a film 500 nm thick on a mirror, with no reflection at its front, absorbs 21.4 by direct transitions. With only the radiative loss of a perfect absorber with that gap, a film's efficiency would be 14.9%. With so indirect a gap a real film also absorbs with a phonon's help, as silicon does, and could be far more efficient.", "Spin–orbit coupling, which is left out, narrows the least direct gap by 0.20 eV, and may move the onsets by as much.", "The remaining notes are on the crystal's structure and ground state.", "Spin–orbit coupling narrows the gap in r²SCAN+rVV10 little, if at all. In our tests on such compounds of Pb, Bi or Po, that gap was typically 20 to 30% narrower than HSE06's, which may itself be too wide."]}, "run_times": {"this_property": ["HSE06 single point with band energies (9 atoms, 80 k-points, bands at 7 k-points): 23 s on 16 vCPUs (AMD EPYC).", "r²SCAN+rVV10 single point with independent-particle optics, 2 runs (9 atoms, 162 k-points): 1.7 min (1 k-point for the optics, 15 empty bands) and 43 min (45 empty bands, k·p interpolation between the k-points) on 4 vCPUs (Intel Xeon).", "Together these used 3.1 vCPU-hours."]}}